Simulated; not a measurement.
{"formula": "SrB2C2", "space_group": "I4/mcm", "property": "infrared spectrum", "method": {"name": "r²SCAN, from the harmonic vibrations at Γ and the Born charges", "program": "dft", "known_error": "In our tests of r²SCAN on 200 measured infrared and Raman lines of 41 crystals, half of the frequencies were within 1.6% and nine in ten within 7%, soft ones worst, but no intensity was compared with a measurement."}, "notes": ["Only a few kinds of bond are examined in naming a mode's motion, so it may also stretch others.", "The lines are at their harmonic, transverse frequencies. Stability away from Γ wasn't calculated. Intensities are areas, averaged over directions and for a mole of the formula as it's written. A relative one has the largest as 100, and is null where symmetry forbids the line. Brackets give the direction of the field that is absorbed. Only the main shares of the kinetic energy are given."], "values": {"infrared_active_lines": 6, "strongest_line_cm-1": 1073, "its_intensity_km_per_mol": 10487, "total_intensity_km_per_mol": 12301, "highest_polar_longitudinal_frequency_cm-1": 1220, "lines": [{"frequency_cm-1": 146, "symmetry": "Eg", "relative_intensity": null, "raman_active": true, "kinetic_energy": "Sr 96%"}, {"frequency_cm-1": 147, "symmetry": "A2g", "relative_intensity": null, "raman_active": false, "kinetic_energy": "Sr 99%"}, {"frequency_cm-1": 213, "symmetry": "Eu (⊥ c)", "relative_intensity": 2, "raman_active": false, "kinetic_energy": "C 35%, Sr 34%, B 31%"}, {"frequency_cm-1": 226, "symmetry": "A2u (∥ c)", "relative_intensity": 3, "raman_active": false, "kinetic_energy": "C 41%, Sr 34%, B 25%"}, {"frequency_cm-1": 295, "symmetry": "B1u", "relative_intensity": null, "raman_active": false, "kinetic_energy": "C 83%, B 17%"}, {"frequency_cm-1": 309, "symmetry": "Eg", "relative_intensity": null, "raman_active": true, "kinetic_energy": "C 87%"}, {"frequency_cm-1": 353, "symmetry": "B1g", "relative_intensity": null, "raman_active": true, "kinetic_energy": "C 62%, B 38%"}, {"frequency_cm-1": 625, "symmetry": "Eg", "relative_intensity": null, "raman_active": true, "kinetic_energy": "B 88%"}, {"frequency_cm-1": 660, "symmetry": "A1g", "relative_intensity": null, "raman_active": true, "kinetic_energy": "B 59%, C 41%"}, {"frequency_cm-1": 713, "symmetry": "B1u", "relative_intensity": null, "raman_active": false, "kinetic_energy": "B 83%, C 17%"}, {"frequency_cm-1": 753, "symmetry": "A2u (∥ c)", "relative_intensity": 2, "raman_active": false, "kinetic_energy": "B 59%, C 41%"}, {"frequency_cm-1": 794, "symmetry": "Eu (⊥ c)", "relative_intensity": 0, "raman_active": false, "kinetic_energy": "C 62%, B 38%"}, {"frequency_cm-1": 796, "symmetry": "A2g", "relative_intensity": null, "raman_active": false, "kinetic_energy": "B 87%"}, {"frequency_cm-1": 843, "symmetry": "A2g", "relative_intensity": null, "raman_active": false, "kinetic_energy": "C 87%", "motion": "stretches B–C"}, {"frequency_cm-1": 875, "symmetry": "B1g", "relative_intensity": null, "raman_active": true, "kinetic_energy": "B 62%, C 38%", "motion": "stretches B–C"}, {"frequency_cm-1": 926, "symmetry": "Eu (⊥ c)", "relative_intensity": 10, "raman_active": false, "kinetic_energy": "B 68%, C 32%", "motion": "stretches B–C"}, {"frequency_cm-1": 936, "symmetry": "B2g", "relative_intensity": null, "raman_active": true, "kinetic_energy": "B 75%, C 25%", "motion": "stretches B–C"}, {"frequency_cm-1": 1073, "symmetry": "Eu (⊥ c)", "relative_intensity": 100, "raman_active": false, "kinetic_energy": "C 54%, B 46%", "motion": "stretches B–C"}, {"frequency_cm-1": 1150, "symmetry": "B2g", "relative_intensity": null, "raman_active": true, "kinetic_energy": "C 75%, B 25%", "motion": "stretches B–C"}, {"frequency_cm-1": 1248, "symmetry": "A1g", "relative_intensity": null, "raman_active": true, "kinetic_energy": "C 59%, B 41%", "motion": "stretches B–C"}]}, "structure": {"cell": {"a": 5.395, "c": 8.146}, "sites": [["Sr", "4a", 0, 0, 0.25], ["B", "8h", 0.1396, 0.6396, 0], ["C", "8h", 0.3416, 0.8416, 0]], "relaxed_in": "r²SCAN", "starting_structure": "a calculated one, made by putting other elements into a structure from the Materials Project or the Crystallography Open Database and relaxing it with the learned potential PET-OMat"}, "ground_state": {"method": "r²SCAN", "program": "dft", "energy_above_hull_meV_per_atom": 0, "magnetic_order": "none"}, "notes_on_the_results": {"notes": ["By symmetry, the optical modes are 2A1g + 2B1g + 2B2g + 3Eg, seen in Raman spectra alone; 2A2u + 4Eu, seen in infrared spectra alone; and 3A2g + 2B1u, seen in neither.", "The Born charges, as means over directions and each element's atoms, are 2.19 for Sr, 2.35 for B and −3.44 for C. A line's dipole needn't follow from the mean Born charges, since their principal values run from 1.71 to 3.15 for Sr, from 0.05 to 4.79 for B and from −5.63 to −1.63 for C.", "The remaining notes are on the crystal's structure and ground state.", "At its size, the gap in r²SCAN is typically 20 to 40% too narrow, by our tests, and can be under half the real one."]}, "run_times": {"this_property": ["r²SCAN DFPT Γ-point phonons, permittivity and Born charges with their ground state (10 atoms, 7×7×7 k-mesh, 11×11×11 k-mesh for the density and further k-points of its own for the field's response): 34 s on 16 vCPUs (AMD EPYC)."]}}